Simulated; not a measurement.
{"title": "On bare α-Al₂O₃(0001), SnCl₄ converts the oxide: one Al atom leaves with Cl ligands, and the rest of the reagent stays", "sort": "conversion", "process": "A model of a step in thermal atomic layer etching. Materials and reagents are varied systematically, so this pair needn't be a known or workable etch.", "surface": "bare α-Al₂O₃(0001). The reacting atom is one of the top Al atoms, chosen for its low coordination. It starts with 3 O as neighbours.", "notation": "Each energy is that of its equation's right side less the left, so it's negative where energy is released. What isn't in square brackets is a gas.", "series": [{"series": "On oxides, SnCl₄ converts the oxide: a metal atom leaves with Cl ligands, and the rest of the reagent stays", "what_changes": "the surface", "here": "bare α-Al₂O₃(0001)"}, {"series": "On bare α-Al₂O₃(0001), a reagent converts the oxide: one Al atom leaves with Cl ligands, and the rest of the reagent stays", "what_changes": "the reagent", "here": "SnCl₄"}, {"series": "On bare α-Al₂O₃(0001), MCl₄ converts the oxide: one Al atom leaves with Cl ligands, and the rest of the reagent stays", "what_changes": "the central atom M", "here": "Sn"}], "method": {"slab": "The slab was cut from the bulk crystal, with 4 Al–O₃–Al layers, of which the lowest is held. Its back is bare and relaxed. For this record DFT relaxed all but the 35 held atoms of the slab's 140 (Al₅₆O₈₄), in a periodic cell of 12.58 by 12.58 Å at 120° (1.37 nm²) that is 27.5 Å high.", "dft": "Plane-wave PAW DFT in our DFT code, with a cutoff of 570 eV (around which the plane waves fade out), the Γ point alone, Gaussian smearing of 0.02 eV and a dipole correction. Each gas is one molecule in a box, at the same cutoff. Structures were converged on r²SCAN+rVV10's own forces, to 0.03 eV/Å unless a doubt says otherwise, by our optimiser, in which a learned potential only chooses the next point. Each energy is then a single point with a search for lower electronic states, magnetic ones included. The values in HSE06-D3(BJ), rev-vdW-DF2, RPBE and ωB97M-V are such single points on r²SCAN+rVV10's structures, and not those methods' own minima or saddles. RPBE has no dispersion term, so can put a state that dispersion binds, as it does a large adsorbed molecule, far too high.", "search": "Each changed surface was searched with the potential PET-MAD-S 1.6, learned from r²SCAN without spin, with D3(BJ) added, in 432 relaxations from random starts, short hot dynamics, ligands placed anew and hops of anions. Only forms in which every ligand is whole and bonded to some metal atom or the new centre, and no other metal atom has moved by over 1.6 Å, were counted. Those counts include a deeper search, from new starts and with more moves of anions, for the surface with 1 Sn in place of its Al atom, and 1 Cl adsorbed. Molecules' shapes and spins were searched with the learned potential OrbMol-v2. DFT relaxed the lowest one or few of each, and its own lowest is given. A lower form may exist."}, "known_errors": ["This sort of step hasn't been checked against measurements on surfaces.", "A search with twice the effort and another seed led DFT to a form of one of the changed surfaces over 0.1 eV lower in 11 of 46 repeated cases (by up to 1.33 eV). Those repeats were made without any deeper search. On halides, slabs with 1.5 to 2.1 times the atoms changed 12 cases' energies by 0.076 eV on average (2.1% of their mean size), and by at most 0.22. VASP, on the same structures and where it found the same total moments, changed 26 cases' energies by 0.035 eV on average (1.3% of their mean size), and by at most 0.18. A finer k-mesh changed 24 cases' energies by 0.007 eV on average (0.2% of their mean size), and by at most 0.08.", "With two or more ligands on the atom, one search alone can miss a far lower form. ", "Molecules and crystals passed our check of the changes between like cases, against measured or tabulated enthalpies, which include the vibrations that these energies lack. r²SCAN+rVV10's mean errors, with their shares of the enthalpies' mean size, were 0.17 eV (5%) for 19 sublimations of halides, 0.10 eV (9%) for 13 gaseous dimers and adducts, 0.31 eV (33%) for 9 gas reactions that each exchange two to four F for Cl (half of it from InF₃ alone) and 0.33 eV (35%) for 4 reactions that form gaseous acetylacetonates. In the first two groups its values mostly lie above the enthalpies. On r²SCAN+rVV10's structures the four shares were 4, 8, 50 and 52% in HSE06-D3(BJ); 11, 10, 39 and 46% in rev-vdW-DF2; 43, 42, 41 and 53% in RPBE; 4, 5, 35 and 24% in ωB97M-V.", "Energies are electronic ones, extrapolated to no smearing, with no zero-point, thermal or entropy terms and no spin–orbit coupling. They hold for this slab and coverage, and the slab's size wasn't varied for this case.", "These are differences between minima. No barrier was calculated, nor any decomposition of the ligands, and each gas is the one written molecule, though some would condense or form larger ones.", "A conversion counts from the free reagent and the bare surface, so it includes the binding of all that stays. The merely adsorbed reagent may lie far lower, so a negative value doesn't show that the oxide is etched."], "values": [{"quantity": "energy of the conversion", "definition": "[the starting surface] + SnCl₄ → [the surface with 1 Sn in place of its Al atom, and 1 Cl adsorbed] + AlCl₃", "eV": {"r²SCAN+rVV10": 0.58, "HSE06-D3(BJ)": 0.55, "rev-vdW-DF2": 0.68, "RPBE": 0.79, "ωB97M-V": 0.58}, "agreement": "The 4 methods with dispersion agree on the sign, and span 0.13 eV, or 22% of r²SCAN+rVV10's value. RPBE, without dispersion, has the same sign as r²SCAN+rVV10."}], "states": {"about": "All of these are r²SCAN+rVV10's, unless a key names another method. An atom's number is its place in the cell, and a bonded neighbour is any atom within about 1.3 times the sum of the covalent radii. A slab's gap and edges are those of the whole thin slab at its k-points, surface states and underside included, so they aren't the material's own. Where a molecule has no bound empty level, its LUMO is a state of its box. The dipole is the whole cell's, and is positive where its positive end is on top. Numbers differ from state to state. Positions are those of the reacting atom, its ligands and their bonded neighbours, or of the atoms around a vacancy, with the vacuum along +z.", "each": [{"state": "the starting surface", "formula": "Al₅₆O₈₄", "bonded_neighbours_Å": {"Al139": "O130 1.69, O126 1.69, O118 1.69"}, "bonds_that_tie_it_to_the_surface_Å": {"Al139": [1.69, 1.69, 1.69]}, "bader_charges_e": {"Al139": 2.55}, "gap_eV": {"r²SCAN+rVV10": 5.37, "HSE06-D3(BJ)": 6.18}, "band_edges_from_the_vacuum_eV": {"r²SCAN+rVV10": {"highest_filled": -6.65, "lowest_empty": -1.28}, "HSE06-D3(BJ)": {"highest_filled": -7.37, "lowest_empty": -1.19}}, "dipole_e_Å": 0.01, "positions_Å": "O118 10.56 3.56 12.62; O126 8.71 5.81 12.62; O130 7.69 3.08 12.62; Al139 8.98 4.15 12.76"}, {"state": "SnCl₄", "formula": "SnCl₄", "bonded_neighbours_Å": {"Sn1": "Cl5 2.30, Cl4 2.30, Cl2 2.30, Cl3 2.30"}, "bader_charges_e": {"Sn1": 2.08, "Cl5": -0.52}}, {"state": "the surface with 1 Sn in place of its Al atom, and 1 Cl adsorbed", "formula": "Al₅₅SnO₈₄Cl", "bonded_neighbours_Å": {"Sn140": "O118 1.92, O126 1.92, O130 1.92, Cl141 2.29"}, "bonds_that_tie_it_to_the_surface_Å": {"Sn140": [1.92, 1.92, 1.92]}, "ligands'_bonds_to_metal_atoms_Å": ["Cl: Cl141–Sn140 2.29"], "bader_charges_e": {"Sn140": 2.44, "Cl141": -0.55}, "gap_eV": {"r²SCAN+rVV10": 4.52, "HSE06-D3(BJ)": 5.59}, "band_edges_from_the_vacuum_eV": {"r²SCAN+rVV10": {"highest_filled": -6.86, "lowest_empty": -2.34}, "HSE06-D3(BJ)": {"highest_filled": -7.58, "lowest_empty": -1.99}}, "dipole_e_Å": -0.15, "positions_Å": "O118 10.62 3.54 12.64; O126 8.69 5.87 12.64; O130 7.64 3.04 12.64; Sn140 8.98 4.15 13.45; Cl141 8.98 4.15 15.74"}, {"state": "AlCl₃", "formula": "AlCl₃", "bonded_neighbours_Å": {"Al1": "Cl3 2.07, Cl2 2.07, Cl4 2.07"}, "bader_charges_e": {"Al1": 2.44, "Cl2": -0.81, "Cl3": -0.81, "Cl4": -0.81}, "homo_lumo_gap_eV": {"r²SCAN+rVV10": 6.52, "HSE06-D3(BJ)": 7.15}, "positions_Å": "Al1 7.82 7.93 7.70; Cl2 9.74 7.46 7.12; Cl3 6.27 7.79 6.35; Cl4 7.44 8.53 9.64"}]}, "run_times": ["r²SCAN+rVV10 relaxation in our DFT code, with the learned potential PET-MAD choosing the steps, 2 runs (140 to 141 atoms): 36 to 109 s each on 16 vCPUs (AMD EPYC, Intel Xeon).", "r²SCAN+rVV10 single point in our DFT code, with a search for lower electronic states, 2 runs (140 to 141 atoms): 47 to 116 s each on 16 vCPUs (AMD EPYC, Intel Xeon Platinum 8488C).", "search for low forms with the learned potential PET-MAD and D3(BJ), 4 runs (141 to 142 atoms): 1,136 to 5,005 s each on 16 vCPUs (AMD EPYC, Intel Xeon).", "search for low forms with the learned potential PET-MAD and D3(BJ) (140 atoms): 2,277 s on 32 vCPUs (Intel Xeon).", "rev-vdW-DF2 single point in our DFT code, with a search for lower electronic states, 2 runs (140 to 141 atoms): 32 to 68 s each on 16 vCPUs (AMD EPYC, AMD EPYC 9755).", "RPBE single point in our DFT code, with a search for lower electronic states, 2 runs (140 to 141 atoms): 20 to 46 s each on 16 vCPUs (AMD EPYC, AMD EPYC 9755).", "HSE06-D3(BJ) single point in our DFT code, with a search for lower electronic states (140 atoms): 16 s on one H200.", "ωB97M-V single point in our DFT code, with a search for lower electronic states (140 atoms): 20 s on one H200.", "search for a molecule's low forms with the learned potential OrbMol-v2, 2 runs (4 to 5 atoms): 10 to 13 s each on 8 vCPUs (AMD EPYC).", "r²SCAN+rVV10 relaxation of a molecule in our DFT code, with the learned potential OrbMol-v2 choosing the steps, 2 runs (4 to 5 atoms): 15 to 20 s each on 16 vCPUs (AMD EPYC).", "r²SCAN+rVV10 single point of a molecule in our DFT code, with a search for lower electronic states, 2 runs (4 to 5 atoms): 30 s each on 8 vCPUs (AMD EPYC).", "rev-vdW-DF2 single point of a molecule in our DFT code, with a search for lower electronic states, 2 runs (4 to 5 atoms): 20 to 22 s each on 8 vCPUs (AMD EPYC).", "RPBE single point of a molecule in our DFT code, with a search for lower electronic states, 2 runs (4 to 5 atoms): 10 to 12 s each on 8 vCPUs (AMD EPYC).", "HSE06-D3(BJ) single point of a molecule in our DFT code, with a search for lower electronic states (5 atoms): 11 s on one H200.", "ωB97M-V single point of a molecule in our DFT code, with a search for lower electronic states (5 atoms): 11 s on one H200.", "HSE06-D3(BJ) single point in our DFT code, with a search for lower electronic states (141 atoms): 14 s on one H100.", "ωB97M-V single point in our DFT code, with a search for lower electronic states (141 atoms): 29 s on one H100.", "HSE06-D3(BJ) single point of a molecule in our DFT code, with a search for lower electronic states (4 atoms): 23 s on 8 vCPUs (AMD EPYC).", "ωB97M-V single point of a molecule in our DFT code, with a search for lower electronic states (4 atoms): 54 s on 8 vCPUs (AMD EPYC)."]}